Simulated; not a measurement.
{"formula": "KBaYB6O12", "space_group": "R3", "property": "refractive index and optical absorption", "method": {"name": "r²SCAN by independent particles, moved to HSE06's gap, without excitons, local fields, phonons or spin–orbit coupling", "program": "dft", "known_error": "In our tests on 54 crystals with direct gaps over 1.2 eV, it missed the refractive index measured below the gap by 3% on average, while Abbe numbers were about a quarter too high, and absorption near the edge was often only half the measured."}, "notes": ["The onsets share the error of HSE06's gap. In our tests on 19 crystals other than halides to which it gave over 6 eV, HSE06 missed the measured gap, mostly an edge of absorption, by 0.65 eV on average, and was usually too narrow.", "The remaining notes are on the crystal's structure and ground state.", "The gap in r²SCAN is typically 20 to 30% too narrow, by our tests."], "structure": {"cell": {"a": 7.197, "c": 17.538}, "sites": [["K", "3a", 0, 0, -0.0031], ["Ba", "3a", 0, 0, 0.4191], ["Y", "3a", 0, 0, 0.2084], ["B", "9b", 0.0445, 0.2159, 0.7957], ["B", "9b", 0.1689, 0.7205, 0.2936], ["O", "9b", 0.0139, 0.7695, 0.2931], ["O", "9b", 0.0525, 0.2122, 0.6269], ["O", "9b", 0.0799, 0.4149, 0.798], ["O", "9b", 0.1667, 0.7095, 0.4613]], "relaxed_in": "r²SCAN", "starting_structure": "a calculated one from the Materials Project"}, "values": {"refractive_index_at_long_wavelengths": 1.62, "electronic_permittivity": 2.63, "refractive_index_at_589_nm": 1.63, "refractive_index_at_589_nm_by_polarisation": {"across c": 1.66, "along c": 1.58}, "birefringence_at_long_wavelengths": 0.078, "birefringence_at_589_nm": 0.08, "abbe_number": 70, "onset_of_direct_absorption_at_1_per_μm_eV": 7.55, "onset_above_band_gap_eV": 0.51, "onset_of_direct_absorption_at_10_per_μm_eV": 8.34, "direct_absorption_at_589_nm_per_μm": 0, "efficiency_of_an_ideal_solar_cell_0.5_μm_thick_by_direct_absorption_percent": 0.0}, "ground_state": {"method": "r²SCAN", "program": "dft", "energy_above_hull_meV_per_atom": 17, "magnetic_order": "none"}, "notes_on_the_results": {"notes": ["Every transition is moved up by 1.14 eV, which makes the least direct gap 7.13 eV, as in HSE06. The band gap in HSE06 is 7.05 eV, and without phonons nothing is absorbed between the two.", "The transition across r²SCAN's least direct gap, at Γ, is weak: its Kane energy 2|p|²/m is 0.02 eV, as a mean over polarisations (0.00 across c and 0.05 along c). The first transition at that point whose mean Kane energy is 1 eV or more lies 0.40 eV higher.", "Direct absorption that is under 1 per μm, but can still matter in a thick piece, begins at the least direct gap of 7.13 eV.", "Some polarisation reaches 1 per μm at 7.53 eV, and at 7.79 eV all of them do, a spread of 0.26 eV. By axis, it is first reached at 7.53 eV across c and 7.79 eV along c.", "Up to 14 eV, the mean ε₂, smoothed by 0.1 eV, has peaks of 3.5 at 9.8 eV and 3.3 at 10.5 eV."]}, "run_times": {"this_property": ["HSE06 single point with band energies (21 atoms, 3×3×3 k-mesh, bands at 4 k-points): 42 s on 16 vCPUs (Intel Xeon Platinum 8488C).", "r²SCAN single point with independent-particle optics (21 atoms, 4×4×4 k-mesh, 133 bands, k·p interpolation between the k-points): 27 s on 4 vCPUs (AMD EPYC).", "r²SCAN single point with independent-particle optics (21 atoms, 4×4×4 k-mesh, 1 k-point for the optics, 52 empty bands): 14 s on 4 vCPUs (AMD EPYC).", "Together these used 14 vCPU-minutes."]}}